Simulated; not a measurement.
{"material": "amorphous SiO₂/largely crystalline HfO₂ with an oxide layer of 50% Al and 50% La", "family": "dipole layers between amorphous silica and largely crystalline hafnia", "design": {"dopant": "Al", "codopant": "La", "share": 50}, "added_cations_1e14_per_cm2": {"Al": 3.63, "La": 3.63}, "method": "Learned potentials made this structure. NEP89 quenched the two films, and PET-MAD relaxed them, and then, with every mass set to 25 u, melted the middle of the stack at 5000 K, held it at 3200 K for 4.5 ps, cooled it to 1400 K in 9 ps and then to 100 K, and relaxed it. r²SCAN at 500 eV (PAW, Γ point, dipole correction) then relaxed it for up to 12 steps, towards 0.12 eV/Å. Atoms tagged 0 stayed where the potentials put them, and those tagged 2 moved as one body. The undoped stacks' and crystalline oxides' values were calculated beforehand in the DFT code, with the same PAW files. A threshold shift is the vacuum step of a blank, which is the same stack with a layer of HfO₂, less this stack's.", "check_against_measurements": "This method missed its check: for six elements, differences between mean shifts were 0.32 V off, where 0.25 was allowed and predicting no change gives 0.44. That supports a large change's direction, and not its size. The other quantities are unchecked. Measured with Al alone, in other stacks: +40 mV for each 10¹⁴/cm² (Suarez-Segovia et al., IEEE Electron Device Letters), and +0.12 V for 0.56 nm of its oxide (Zheng et al., IEEE Transactions on Electron Devices, 2022).", "limits": "There is no silicon channel, gate metal or fixed charge, and the layer was put at the interface by hand. The potentials have no explicit long-range electrostatics. PET-MAD's energies favour large dipoles more than r²SCAN's do, so it probably exaggerates differences between layers. The slab's free faces can set its gap. The melt's height is fixed by an assumed volume for each oxide, which the added thickness mostly repeats.", "note": "This is one small glass. Its step scatters from glass to glass by 0.6 to 1.2 V, depending on the layer, so only the mean of many is a prediction. A state's shares are as the DFT code divides it among the atoms, and another division would give other shares.", "zero_of_the_shifts": "The blank only adds HfO₂ to HfO₂, which should shift nothing, yet its vacuum step lies 0.26 ± 0.05 V from that of the stack with no layer, for an unknown cause. So the zero of these shifts is unsure by about that much, and those from the blank were mostly more negative than the measured ones.", "threshold_shift_of_all_cells_V": {"mean": -0.405, "standard_error": 0.08, "cells": 128, "mean_from_the_stack_with_no_layer": -0.14}, "r2SCAN": {"vacuum_step_hafnia_less_silica_eV": -0.333, "slab_gap_eV": 4.199, "highest_filled_state_shares": {"O": 0.95, "Si": 0.0, "Hf": 0.04, "Al": 0.0, "La": 0.0}, "lowest_empty_state_shares": {"O": 0.47, "Si": 0.07, "Hf": 0.02, "Al": 0.01, "La": 0.43}, "threshold_shift_V": -1.595, "largest_force_left_eV_per_angstrom": 0.218, "dopants": {"Al": {"effective_coordination_number": 4.57, "oxygen_bond_angstrom": 1.823, "share_of_its_oxygens_on_Si": 0.44, "share_of_its_oxygens_on_Hf": 0.5}, "La": {"effective_coordination_number": 5.11, "oxygen_bond_angstrom": 2.382, "share_of_its_oxygens_on_Si": 0.35, "share_of_its_oxygens_on_Hf": 0.7}}, "Si_O_Si_bridges": 42, "oxygens_on_one_Si": 12, "O_O_bonds": 0}, "structure_from_the_learned_potentials": {"cell_angstrom": [10.5, 10.5, 29.0], "elements": "O O O O Si O O Si Si Si O O Si O O O O Si Si O O O O O Si Si O Si O O O O O Si Si Si O Si Si Si Si O O O O O O Si O O O O O O O O O O Si Si Si O O Si O O Si O O O Si O O O O O Hf O O Hf O O O O Hf O O O O O O O Hf O Hf O Hf O O Hf O O Hf Hf Hf Hf O Hf Hf O O Hf O O Hf O O O O O O Hf Hf O Hf O O O O O Hf Hf Hf O O Hf O Hf O O Hf O O O O Al O Al O Al La O Al La La O La O O O O O O O", "tags": "10110100000110001001000101100101011111111000110110010101111011101001000121111222212212211111221112221112111221121212212121112112121222221221122211111111111111111111", "positions_angstrom": [[4.972, 4.754, 12.689], [8.428, 9.501, 7.483], [1.173, 2.344, 9.725], [0.478, 6.102, 11.032], [6.46, 1.243, 6.006], [5.919, 7.091, 11.605], [7.334, 5.438, 5.723], [0.918, 10.482, 6.52], [5.293, 10.36, 8.251], [8.407, 6.592, 6.182], [3.147, 2.494, 6.089], [10.398, 7.084, 13.596], [7.268, 8.081, 11.334], [2.041, 4.934, 6.06], [6.105, 4.55, 7.973], [6.341, 0.931, 7.599], [5.124, 0.06, 9.866], [0.314, 2.493, 8.333], [7.405, 8.448, 8.178], [1.742, 10.309, 10.194], [0.814, 1.424, 7.243], [8.409, 8.034, 5.351], [5.873, 8.886, 7.79], [4.749, 5.274, 10.132], [0.693, 5.272, 6.927], [5.723, 1.46, 10.51], [7.14, 4.818, 11.152], [3.574, 0.929, 6.134], [9.287, 2.164, 8.726], [5.175, 2.679, 9.608], [3.861, 0.274, 7.61], [5.304, 1.776, 12.003], [2.281, 0.068, 5.622], [1.234, 9.091, 9.271], [9.404, 7.683, 14.83], [9.852, 6.399, 12.221], [0.958, 2.086, 17.752], [0.919, 6.849, 9.645], [8.802, 1.751, 10.214], [7.732, 5.755, 16.418], [2.192, 1.441, 13.683], [7.872, 6.982, 7.674], [10.147, 10.115, 5.572], [5.003, 0.852, 5.336], [8.61, 7.283, 11.712], [2.261, 7.844, 9.735], [0.218, 3.897, 7.592], [8.169, 4.01, 12.134], [1.425, 1.4, 12.257], [9.927, 5.966, 6.156], [1.153, 6.205, 8.155], [10.43, 7.8, 16.082], [7.592, 0.254, 5.346], [1.396, 0.956, 15.049], [3.555, 4.084, 8.1], [8.993, 2.999, 11.206], [7.29, 3.35, 13.297], [5.304, 6.504, 18.308], [0.944, 1.101, 10.773], [6.264, 4.364, 6.341], [5.679, 5.468, 11.443], [7.308, 1.238, 10.297], [10.414, 8.163, 9.61], [4.898, 4.13, 9.014], [9.881, 0.651, 10.743], [6.743, 2.852, 5.892], [3.355, 4.049, 6.474], [9.311, 4.972, 12.725], [0.94, 9.397, 7.724], [4.732, 4.597, 5.786], [8.635, 9.6, 5.873], [7.404, 8.488, 9.79], [4.764, 9.565, 21.848], [6.1, 2.249, 17.726], [3.459, 0.728, 19.915], [3.372, 4.418, 19.902], [2.118, 2.473, 19.568], [7.532, 0.819, 23.608], [2.234, 9.564, 21.642], [0.992, 2.566, 23.23], [7.532, 7.822, 23.62], [0.712, 9.604, 17.897], [7.532, 4.314, 23.614], [5.089, 4.32, 23.657], [4.778, 0.766, 18.279], [5.089, 7.814, 23.659], [4.768, 2.568, 21.843], [8.652, 7.786, 19.958], [6.885, 0.63, 14.866], [8.55, 4.354, 19.887], [0.141, 5.97, 18.154], [0.909, 0.751, 19.91], [6.237, 2.566, 23.237], [10.011, 9.565, 21.851], [4.53, 4.679, 17.975], [2.568, 2.935, 14.112], [7.317, 2.658, 19.466], [5.09, 0.818, 23.659], [7.483, 6.074, 21.659], [6.236, 9.565, 23.24], [5.79, 9.49, 18.133], [3.39, 7.79, 20.022], [9.982, 0.706, 18.49], [0.987, 6.066, 23.233], [2.486, 2.568, 16.21], [2.045, 9.462, 19.563], [8.836, 4.556, 16.41], [3.649, 7.816, 22.128], [6.232, 6.067, 23.24], [0.848, 7.812, 19.675], [0.874, 4.064, 19.535], [8.896, 7.818, 22.142], [1.006, 4.023, 16.212], [7.482, 9.567, 21.655], [7.055, 6.164, 19.575], [4.766, 6.068, 21.84], [10.344, 4.32, 23.661], [5.35, 9.312, 14.416], [2.286, 7.819, 23.606], [6.08, 4.313, 19.375], [10.012, 6.07, 21.847], [10.235, 3.998, 17.793], [7.265, 9.608, 19.572], [2.829, 5.987, 17.754], [3.652, 4.317, 22.125], [6.189, 0.884, 19.808], [3.486, 2.593, 18.077], [2.239, 2.568, 21.642], [6.121, 7.949, 20.057], [2.286, 4.313, 23.599], [1.837, 5.956, 19.491], [3.654, 0.816, 22.125], [8.9, 4.318, 22.14], [10.345, 0.818, 23.66], [10.015, 2.57, 21.847], [0.991, 9.564, 23.232], [8.833, 2.374, 17.938], [8.902, 0.817, 22.137], [2.285, 0.814, 23.596], [6.326, 4.97, 16.416], [9.86, 7.862, 18.238], [2.236, 6.072, 21.646], [10.343, 7.814, 23.664], [7.488, 2.572, 21.653], [6.891, 9.307, 12.291], [4.999, 0.642, 14.807], [8.129, 6.681, 15.129], [4.742, 8.108, 18.83], [8.69, 0.839, 20.037], [5.485, 3.114, 13.147], [2.259, 5.737, 15.356], [8.71, 9.045, 14.387], [7.116, 9.621, 14.048], [7.299, 2.698, 15.796], [4.09, 8.731, 12.72], [3.367, 9.255, 18.027], [2.202, 9.424, 15.963], [5.157, 2.417, 14.666], [3.445, 0.357, 13.622], [8.014, 6.655, 17.766], [2.881, 7.823, 14.34], [3.925, 0.728, 16.276], [8.682, 9.646, 18.062], [3.707, 4.213, 16.135]]}, "structure_after_r2SCAN": {"cell_angstrom": [10.5, 10.5, 29.0], "elements": "O O O O Si O O Si Si Si O O Si O O O O Si Si O O O O O Si Si O Si O O O O O Si Si Si O Si Si Si Si O O O O O O Si O O O O O O O O O O Si Si Si O O Si O O Si O O O Si O O O O O Hf O O Hf O O O O Hf O O O O O O O Hf O Hf O Hf O O Hf O O Hf Hf Hf Hf O Hf Hf O O Hf O O Hf O O O O O O Hf Hf O Hf O O O O O Hf Hf Hf O O Hf O Hf O O Hf O O O O Al O Al O Al La O Al La La O La O O O O O O O", "tags": "10110100000110001001000101100101011111111000110110010101111011101001000121111222212212211111221112221112111221121212212121112112121222221221122211111111111111111111", "positions_angstrom": [[5.114, 4.946, 12.718], [8.428, 9.501, 7.483], [1.213, 2.38, 9.698], [0.622, 6.013, 10.967], [6.46, 1.243, 6.006], [6.116, 7.097, 11.482], [7.334, 5.438, 5.723], [0.918, 10.482, 6.52], [5.293, 10.36, 8.251], [8.407, 6.592, 6.182], [3.147, 2.494, 6.089], [10.683, 7.071, 13.457], [7.483, 8.048, 11.278], [2.041, 4.934, 6.06], [6.105, 4.55, 7.973], [6.341, 0.931, 7.599], [5.167, 0.093, 9.871], [0.314, 2.493, 8.333], [7.405, 8.448, 8.178], [1.838, 10.34, 10.102], [0.814, 1.424, 7.243], [8.409, 8.034, 5.351], [5.873, 8.886, 7.79], [4.788, 5.271, 10.136], [0.693, 5.272, 6.927], [5.79, 1.497, 10.524], [7.229, 4.792, 11.058], [3.574, 0.929, 6.134], [9.287, 2.164, 8.726], [5.204, 2.672, 9.573], [3.861, 0.274, 7.61], [5.434, 1.919, 12.005], [2.281, 0.068, 5.622], [1.319, 9.091, 9.252], [9.812, 7.742, 14.721], [10.024, 6.331, 12.17], [1.635, 2.092, 17.649], [1.014, 6.852, 9.634], [8.861, 1.734, 10.242], [8.362, 5.73, 16.33], [2.736, 1.508, 13.432], [7.872, 6.982, 7.674], [10.147, 10.115, 5.572], [5.003, 0.852, 5.336], [8.804, 7.229, 11.627], [2.359, 7.844, 9.651], [0.218, 3.897, 7.592], [8.192, 4.019, 12.133], [1.723, 1.369, 12.171], [9.927, 5.966, 6.156], [1.153, 6.205, 8.155], [10.882, 7.862, 15.933], [7.592, 0.254, 5.346], [2.03, 1.308, 14.887], [3.555, 4.084, 8.1], [9.026, 2.949, 11.274], [7.27, 3.478, 13.315], [6.004, 6.57, 18.166], [1.074, 1.12, 10.736], [6.264, 4.364, 6.341], [5.798, 5.481, 11.39], [7.369, 1.205, 10.294], [10.516, 8.17, 9.665], [4.898, 4.13, 9.014], [10.004, 0.683, 10.768], [6.743, 2.852, 5.892], [3.355, 4.049, 6.474], [9.387, 4.958, 12.7], [0.94, 9.397, 7.724], [4.732, 4.597, 5.786], [8.635, 9.6, 5.873], [7.517, 8.538, 9.764], [5.429, 9.593, 21.728], [6.804, 2.218, 17.564], [4.101, 0.784, 19.739], [3.988, 4.404, 19.818], [2.797, 2.518, 19.411], [8.198, 0.846, 23.487], [2.9, 9.591, 21.521], [1.658, 2.593, 23.11], [8.198, 7.849, 23.499], [1.313, 9.601, 17.802], [8.197, 4.342, 23.494], [5.754, 4.347, 23.536], [5.451, 0.825, 18.168], [5.754, 7.841, 23.538], [5.433, 2.595, 21.722], [9.303, 7.786, 19.837], [7.276, 0.742, 14.544], [9.17, 4.392, 19.802], [0.913, 5.986, 17.812], [1.564, 0.766, 19.806], [6.903, 2.594, 23.116], [10.676, 9.592, 21.73], [5.207, 4.782, 17.792], [3.411, 2.97, 13.541], [7.989, 2.705, 19.343], [5.756, 0.846, 23.538], [8.149, 6.102, 21.538], [6.901, 9.593, 23.119], [6.401, 9.544, 18.025], [4.06, 7.841, 19.928], [10.644, 0.742, 18.404], [1.652, 6.094, 23.112], [3.41, 2.725, 15.93], [2.684, 9.452, 19.446], [9.499, 4.57, 16.192], [4.315, 7.843, 22.007], [6.897, 6.094, 23.119], [1.484, 7.786, 19.545], [1.485, 4.085, 19.352], [9.562, 7.845, 22.021], [1.698, 3.942, 15.976], [8.147, 9.595, 21.534], [7.69, 6.182, 19.485], [5.432, 6.095, 21.719], [11.01, 4.347, 23.541], [5.793, 9.3, 14.471], [2.951, 7.847, 23.485], [6.71, 4.329, 19.218], [10.678, 6.097, 21.726], [10.937, 3.94, 17.558], [7.894, 9.646, 19.464], [3.542, 6.063, 17.793], [4.318, 4.345, 22.004], [6.829, 0.936, 19.703], [4.186, 2.735, 17.868], [2.904, 2.596, 21.521], [6.769, 7.989, 19.934], [2.951, 4.34, 23.478], [2.464, 5.932, 19.434], [4.32, 0.844, 22.005], [9.566, 4.346, 22.019], [11.011, 0.845, 23.539], [10.68, 2.597, 21.727], [1.656, 9.591, 23.111], [9.502, 2.413, 17.807], [9.568, 0.845, 22.016], [2.951, 0.841, 23.475], [6.97, 4.913, 16.384], [10.474, 7.857, 18.134], [2.902, 6.1, 21.526], [11.009, 7.842, 23.543], [8.153, 2.599, 21.532], [7.158, 9.255, 12.264], [5.457, 0.621, 14.71], [8.554, 6.747, 15.074], [5.372, 8.141, 18.695], [9.33, 0.882, 19.915], [5.285, 3.235, 13.242], [2.486, 6.057, 15.709], [9.119, 9.109, 14.289], [7.506, 9.631, 13.964], [7.842, 2.731, 15.593], [4.485, 8.606, 12.78], [3.946, 9.175, 17.878], [2.688, 9.668, 15.876], [5.401, 2.435, 14.83], [3.888, 0.311, 13.508], [8.703, 6.589, 17.684], [3.173, 7.935, 14.39], [4.462, 0.694, 16.232], [9.319, 9.654, 17.974], [4.276, 4.526, 15.922]]}, "run_times": ["melt and quench of 2 cells with the learned potential PET-MAD, 64 runs (164 atoms): 2,289 to 4,539 s each on 4 vCPUs (AMD EPYC, Intel Xeon).", "r²SCAN relaxation, 128 runs (164 atoms): 127 to 995 s each on 16 vCPUs (AMD EPYC, Intel Xeon).", "HSE06 single point, 4 runs (164 atoms): 463 to 758 s each on 16 vCPUs (AMD EPYC)."]}